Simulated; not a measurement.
{"formula": "Pd3Cu", "space_group": "Pm-3m", "property": "plasma frequency and Fermi velocity", "method": {"name": "r²SCAN", "program": "The DFT code and BoltzTraP2 26.3.1", "known_error": "In our tests on 28 metals, its plasma frequencies missed the measured ones by 13% in the median and were mostly too high, most of all in the magnets Fe and FeSn, at 1.7 and 2.6 times the measured."}, "notes": ["BoltzTraP2 interpolated the bands from 2109 irreducible k-points. The sums over the Fermi surface are at 300 K, without spin–orbit coupling. The plasma frequency is Drude's, unscreened. All electrons are taken to have one mean free path λ, which isn't calculated. Correlations that make electrons heavier are left out."], "caution": "The crystal's structure or ground state is in some doubt; see the notes after the results.", "structure": {"cell": {"a": 3.837}, "sites": [["Pd", "3c", 0, 0.5, 0.5], ["Cu", "1a", 0, 0, 0]], "relaxed_in": "r²SCAN", "starting_structure": "a calculated one from the Alexandria database"}, "values": {"plasma_frequency_eV": 6.67, "rms_fermi_velocity_1e5_m_per_s": 4.67, "resistivity_times_mean_free_path_1e-16_ohm_m2": 6.32}, "ground_state": {"method": "r²SCAN", "program": "dft", "energy_above_hull_meV_per_atom": 0, "magnetic_order": "none"}, "notes_on_the_results": {"notes": ["The remaining notes are on the crystal's structure and ground state.", "Learned potentials relaxed some other structures of this formula and put them higher, and DFT didn't calculate them, so one may still be lower."]}, "run_times": {"this_property": ["r²SCAN single point with band energies, 8 runs (4 atoms, 864 k-points): from 7 s (bands at 60 k-points) to 16 s (bands at 819 k-points) on 4 vCPUs (AMD EPYC), summing to 78 s.", "r²SCAN single point with band energies, 2 runs (4 atoms, 864 k-points): 6 s (bands at 1,054 k-points) and 8 s (bands at 1,055 k-points) on 16 vCPUs (AMD EPYC).", "BoltzTraP2, band interpolation and Boltzmann transport, 5 runs (4 atoms, 5 bands): from 13 s (140 irreducible k-points) to 58 s (2,109 irreducible k-points) on 4 vCPUs (Intel Xeon), summing to 1.9 min.", "Together these used 17 vCPU-minutes."]}}